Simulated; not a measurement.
{"formula": "Sr2MnTiO6", "space_group": "P4/mmm", "property": "band gap", "method": {"name": "HSE06, without phonons or spin–orbit coupling", "program": "dft", "known_error": "In our tests on 44 magnetic insulators of 3d metals, HSE06 missed the measured gap, mostly an edge of absorption, by 0.7 eV on average, and was usually too wide."}, "notes": ["Whether the gap is direct is judged in the zone of the magnetic cell, which is twice as large as the crystal's primitive cell and folds its bands.", "The remaining notes are on the crystal's structure and ground state.", "r²SCAN+U can choose the wrong magnetic order, or give one to a crystal that really has none."], "structure": {"cell": {"a": 3.859, "c": 7.701}, "sites": [["Sr", "2g", 0, 0, 0.2441], ["Mn", "1c", 0.5, 0.5, 0], ["Ti", "1d", 0.5, 0.5, 0.5], ["O", "2e", 0, 0.5, 0.5], ["O", "2f", 0, 0.5, 0], ["O", "2h", 0.5, 0.5, 0.2444]], "relaxed_in": "r²SCAN+U (U = 1.7 eV on Mn and 1.4 eV on Ti)", "starting_structure": "a calculated one from the Materials Project"}, "values": {"band_gap_eV": 1.72, "gap_type": "direct", "least_direct_gap_eV": 1.72, "sizes_of_the_largest_moments_within_atomic_spheres_μB": {"Mn": 2.56}}, "ground_state": {"method": "r²SCAN+U", "program": "dft", "energy_above_hull_meV_per_atom": 21, "band_gap_eV": 0.68, "magnetic_order": "antiferromagnetic"}, "notes_on_the_results": {"notes": ["The remaining notes are on the crystal's structure and ground state.", "The crystal lies 21 meV per atom above another structure of this formula, one from the Materials Project in space group Fm-3m."]}, "run_times": {"this_property": ["HSE06 single point with band energies (20 atoms, 32 k-points, bands at 4 k-points, spin-polarised): 49 s on 16 vCPUs (AMD EPYC)."]}}